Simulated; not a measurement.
{"series": "Mn on In's site in different crystals", "what_changes": "the host, in order of its band gap", "about": "These values are gathered from the members' own records, and the series may have further members that aren't given here. A pair of members is compared in the methods that have both. The methods disagree on it if two put it in opposite orders, each by more than any stated margin, and it's otherwise too close to tell if one is within that margin. Signs are counted likewise. A percentage is null where the mean size is within the margin. Agreement between methods doesn't show that they're right.", "quantities": [{"quantity": "the donor level, at which it stops being positive, in eV below the conduction-band bottom", "methods_and_checks": ["Each member is one guest atom in a supercell at one k-point, corrected for the cell's size, and usually by a larger cell in r²SCAN, which in narrow gaps has four. With VASP its structures were searched for in PBEsol and relaxed in r²SCAN, with rVV10 where that is named. The hybrids HSE06 and DD-RSH-CAM, in our DFT code, start mainly from those and from each other's, and r²SCAN's levels are set against HSE06's band edges, so the three aren't independent. Spin–orbit coupling is left out. Where an element has several sites, members may be on different ones. A value that isn't settled is left out, and the members' own records have further doubts. On 104 measured levels r²SCAN was 14% of the gap off on average, which passed our mark. It missed on 3d metals on a site and in Ge. On 105 measured levels HSE06 was 13% of the gap off on average, which passed our mark. It missed on 3d metals on a site, on interstitials and in Ge. On 98 measured levels DD-RSH-CAM was 16% of the gap off on average, which passed our mark. It missed on 3d metals on a site, on interstitials, in Ge, on single acceptors, on interstitial hydrogen and on 3d metals. The tests of the method as it's run here weren't blind: the calculation, and our rules for which values count, were refined after results on those cases had been seen, though nothing was fitted to them. In earlier blind tests against measurement, all three passed our mark on hydrogen and missed it on single donors, and r²SCAN passed it on 3d metals and missed it on single acceptors. A level in the gap is never negative, so the tally of signs says nothing here."], "members": [{"member": "InN (P6_3mc)", "note": "A spread carrier makes it less sure in HSE06 and DD-RSH-CAM. None is counted, though there may be one, in r²SCAN.", "HSE06": 0.05, "DD-RSH-CAM": 0.27}, {"member": "InSb (F-43m)", "note": "None is counted, though there may be one, in each method."}, {"member": "InAs (F-43m)", "note": "None was found in each method."}, {"member": "In3AlAs4 (P-43m)", "note": "None was found in each method. It has no larger supercell."}, {"member": "InP (F-43m)", "note": "None was found in HSE06 and DD-RSH-CAM. None is counted, though there may be one, in r²SCAN+rVV10."}, {"member": "In2O3 (Ia-3)", "r²SCAN": 0.46, "HSE06": 1.09, "DD-RSH-CAM": 2.23}, {"member": "InAlP2 (P-4m2)", "note": "None was found in HSE06 and DD-RSH-CAM.", "r²SCAN": 2.08}, {"member": "InAl3P4 (P-43m)", "r²SCAN": 1.99, "HSE06": 2.25, "DD-RSH-CAM": 2.33}, {"member": "InAl7N8 (Cm)", "note": "It isn't settled in DD-RSH-CAM.", "r²SCAN": 2.7, "HSE06": 3.21}], "agreement": {"margin": 0.05, "all methods": {"on_each_member's_sign": {"agree": 3, "disagree": 0, "too_close_to_tell": 1}, "on_each_pair's_order": {"agree": 5, "disagree": 0}}, "r²SCAN against HSE06": {"on_each_member's_sign": {"agree": 3, "disagree": 0}, "on_each_pair's_order": {"agree": 3, "disagree": 0}, "mean_difference": -0.467, "mean_absolute_difference_as_percent_of_the_mean_size": 21.4, "mean_absolute_difference_in_changes_between_members_as_percent_of_their_mean_size": 17.5}, "DD-RSH-CAM against HSE06": {"on_each_member's_sign": {"agree": 2, "disagree": 0, "too_close_to_tell": 1}, "on_each_pair's_order": {"agree": 3, "disagree": 0}, "mean_difference": 0.48, "mean_absolute_difference_as_percent_of_the_mean_size": 42.5, "mean_absolute_difference_in_changes_between_members_as_percent_of_their_mean_size": 48.2}}}, {"quantity": "the acceptor level, at which it turns negative, in eV above the valence-band top", "methods_and_checks": ["Each member is one guest atom in a supercell at one k-point, corrected for the cell's size, and usually by a larger cell in r²SCAN, which in narrow gaps has four. With VASP its structures were searched for in PBEsol and relaxed in r²SCAN, with rVV10 where that is named. The hybrids HSE06 and DD-RSH-CAM, in our DFT code, start mainly from those and from each other's, and r²SCAN's levels are set against HSE06's band edges, so the three aren't independent. Spin–orbit coupling is left out. Where an element has several sites, members may be on different ones. A value that isn't settled is left out, and the members' own records have further doubts. On 104 measured levels r²SCAN was 14% of the gap off on average, which passed our mark. It missed on 3d metals on a site and in Ge. On 105 measured levels HSE06 was 13% of the gap off on average, which passed our mark. It missed on 3d metals on a site, on interstitials and in Ge. On 98 measured levels DD-RSH-CAM was 16% of the gap off on average, which passed our mark. It missed on 3d metals on a site, on interstitials, in Ge, on single acceptors, on interstitial hydrogen and on 3d metals. The tests of the method as it's run here weren't blind: the calculation, and our rules for which values count, were refined after results on those cases had been seen, though nothing was fitted to them. In earlier blind tests against measurement, all three passed our mark on hydrogen and missed it on single donors, and r²SCAN passed it on 3d metals and missed it on single acceptors. A level in the gap is never negative, so the tally of signs says nothing here."], "members": [{"member": "InN (P6_3mc)", "note": "None is counted, though there may be one, in each method."}, {"member": "InAs (F-43m)", "note": "A spread carrier makes it less sure in HSE06 and DD-RSH-CAM.", "r²SCAN+rVV10": 0.16, "HSE06": 0.13, "DD-RSH-CAM": 0.15}, {"member": "In3AlAs4 (P-43m)", "note": "A spread carrier makes it less sure in DD-RSH-CAM. It has no larger supercell.", "r²SCAN+rVV10": 0.31, "HSE06": 0.1, "DD-RSH-CAM": 0.06}, {"member": "InP (F-43m)", "note": "A spread carrier makes it less sure in HSE06 and DD-RSH-CAM.", "r²SCAN+rVV10": 0.26, "HSE06": 0.23, "DD-RSH-CAM": 0.25}, {"member": "In2O3 (Ia-3)", "note": "None is counted, though there may be one, in each method."}, {"member": "InAlP2 (P-4m2)", "r²SCAN": 0.68, "HSE06": 0.43, "DD-RSH-CAM": 0.42}, {"member": "InAl3P4 (P-43m)", "r²SCAN": 0.77, "HSE06": 0.47, "DD-RSH-CAM": 0.41}, {"member": "InAl7N8 (Cm)", "note": "It isn't settled in DD-RSH-CAM.", "r²SCAN": 2.6, "HSE06": 2.21}], "agreement": {"margin": 0.05, "all methods": {"on_each_member's_sign": {"agree": 6, "disagree": 0}, "on_each_pair's_order": {"agree": 9, "disagree": 1, "too_close_to_tell": 2}}, "DD-RSH-CAM against HSE06": {"on_each_member's_sign": {"agree": 5, "disagree": 0}, "on_each_pair's_order": {"agree": 8, "disagree": 0, "too_close_to_tell": 2}, "mean_difference": -0.014, "mean_absolute_difference_as_percent_of_the_mean_size": 11.0, "mean_absolute_difference_in_changes_between_members_as_percent_of_their_mean_size": 21.2}, "r²SCAN+rVV10 against HSE06": {"on_each_member's_sign": {"agree": 3, "disagree": 0}, "on_each_pair's_order": {"agree": 1, "disagree": 0, "too_close_to_tell": 2}, "mean_difference": 0.09, "mean_absolute_difference_as_percent_of_the_mean_size": 58.7, "mean_absolute_difference_in_changes_between_members_as_percent_of_their_mean_size": 138.5}, "r²SCAN against HSE06": {"on_each_member's_sign": {"agree": 3, "disagree": 0}, "on_each_pair's_order": {"agree": 2, "disagree": 0, "too_close_to_tell": 1}, "mean_difference": 0.313, "mean_absolute_difference_as_percent_of_the_mean_size": 30.2, "mean_absolute_difference_in_changes_between_members_as_percent_of_their_mean_size": 7.9}}}, {"quantity": "formation energy from the elements at 0 K, with the Fermi level in mid-gap, in eV", "methods_and_checks": ["The guest comes from its element at 0 K, and any atom that it replaces returns to its own, so no compound limits their chemical potentials. The Fermi level is in the middle of HSE06's gap, and each method has its own lowest charge there. The elements have r²SCAN's structures and magnetic orders in each method, but for weak moments and moves worth under 0.05 eV, and any change that r²SCAN found in a larger supercell is added in each. Unless it's noted otherwise, the r²SCAN and rev-vdW-DF2 values are VASP's, shifted by our DFT code's difference from it on single points in r²SCAN. The HSE06 value comes from the same code and supercells as its levels, with no dispersion forces. The rev-vdW-DF2 value comes from single points in VASP on r²SCAN's structures and spins, at each charge within 0.5 eV of the lowest in r²SCAN. HSE06's and rev-vdW-DF2's formation energies haven't been checked against measurements."], "members": [{"member": "InN (P6_3mc)", "note": "HSE06's value rests on elemental Mn, and a hybrid is poorly suited to a magnetic metal.", "r²SCAN": -1.28, "HSE06": -0.46, "rev-vdW-DF2": -1.57}, {"member": "InSb (F-43m)", "r²SCAN+rVV10": 0.69, "rev-vdW-DF2": 1.1}, {"member": "InAs (F-43m)", "note": "HSE06's value rests on elemental Mn, and a hybrid is poorly suited to a magnetic metal.", "r²SCAN+rVV10": 0.7, "HSE06": 0.06, "rev-vdW-DF2": 1.09}, {"member": "In3AlAs4 (P-43m)", "note": "The charge in mid-gap is −1 in r²SCAN+rVV10, −1 in HSE06, 0 in rev-vdW-DF2. HSE06's value rests on elemental Mn, and a hybrid is poorly suited to a magnetic metal. It has no larger supercell.", "r²SCAN+rVV10": 0.59, "HSE06": -0.08, "rev-vdW-DF2": 0.96}, {"member": "InP (F-43m)", "note": "HSE06's value rests on elemental Mn, and a hybrid is poorly suited to a magnetic metal.", "r²SCAN+rVV10": 0.39, "HSE06": -0.25, "rev-vdW-DF2": 0.7}, {"member": "In2O3 (Ia-3)", "note": "HSE06's value rests on elemental Mn, and a hybrid is poorly suited to a magnetic metal.", "r²SCAN": -1.11, "HSE06": -0.92, "rev-vdW-DF2": -1.17}, {"member": "InAlP2 (P-4m2)", "note": "HSE06's value rests on elemental Mn, and a hybrid is poorly suited to a magnetic metal.", "r²SCAN": 0.14, "HSE06": -0.48, "rev-vdW-DF2": 0.55}, {"member": "InAl3P4 (P-43m)", "note": "HSE06's value rests on elemental Mn, and a hybrid is poorly suited to a magnetic metal.", "r²SCAN": 0.33, "HSE06": -0.3, "rev-vdW-DF2": 0.74}, {"member": "InAl7N8 (Cm)", "note": "The charge in mid-gap is 0 in r²SCAN, −1 in HSE06, 0 in rev-vdW-DF2. HSE06's value rests on elemental Mn, and a hybrid is poorly suited to a magnetic metal.", "r²SCAN": -0.48, "HSE06": -0.83, "rev-vdW-DF2": -0.25}], "agreement": {"margin": 0.1, "all methods": {"on_each_member's_sign": {"agree": 4, "disagree": 3, "too_close_to_tell": 2}, "on_each_pair's_order": {"agree": 24, "disagree": 2, "too_close_to_tell": 5}}, "HSE06 against rev-vdW-DF2": {"on_each_member's_sign": {"agree": 3, "disagree": 3, "too_close_to_tell": 2}, "on_each_pair's_order": {"agree": 23, "disagree": 2, "too_close_to_tell": 3}, "mean_difference": -0.539, "mean_absolute_difference_as_percent_of_the_mean_size": 100.0, "mean_absolute_difference_in_changes_between_members_as_percent_of_their_mean_size": 70.8}, "r²SCAN against rev-vdW-DF2": {"on_each_member's_sign": {"agree": 5, "disagree": 0}, "on_each_pair's_order": {"agree": 10, "disagree": 0}, "mean_difference": -0.14, "mean_absolute_difference_as_percent_of_the_mean_size": 32.7, "mean_absolute_difference_in_changes_between_members_as_percent_of_their_mean_size": 29.5}, "r²SCAN+rVV10 against rev-vdW-DF2": {"on_each_member's_sign": {"agree": 4, "disagree": 0}, "on_each_pair's_order": {"agree": 4, "disagree": 0, "too_close_to_tell": 2}, "mean_difference": -0.37, "mean_absolute_difference_as_percent_of_the_mean_size": 38.4, "mean_absolute_difference_in_changes_between_members_as_percent_of_their_mean_size": 24.1}}}]}